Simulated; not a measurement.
{"formula": "BaNiNp2S4", "space_group": "Cmcm", "property": "Bader charges", "method": {"name": "r²SCAN, with Bader's analysis of the density", "program": "our DFT code", "known_error": "In our tests on over 100 crystals, our DFT code's and VASP's mean charges of an element differed by 0.01 e in the median, and by about 0.3 e at most, in perchlorates, where our DFT code's match a calculation with all the electrons."}, "notes": ["Sites are numbered by element in the order of the structure's list, and are given only where an element's atoms differ by 0.05 e or more.", "A Bader charge is not an oxidation state: in a salt it's usually smaller, and in an alloy it also counts how the atoms share the space.", "Our own script averages the atoms' charges, and gives any maximum of the density on a bond between two like atoms of a non-metal or metalloid to those atoms.", "Electrons between the atoms, as in an electride, count as an atom's unless the density has a maximum there.", "The values leave out spin–orbit coupling.", "The remaining notes are on the crystal's structure and ground state.", "A partly filled 5f shell has several states in r²SCAN, and a calculation can end in one that is up to 0.1 eV per atom above the lowest, with another gap and another ranking of the magnetic orders. In our tests, r²SCAN's volumes for metals with moments on uranium, plutonium or americium ran from 6% too small to 15% too large.", "The ground state's moments on neptunium are the spins alone, without the orbital moments that spin–orbit coupling brings. The real moments on neptunium, and their order, may be quite different, and in many such metals they vanish.", "DFT can miss strong correlation in the 5f bands of neptunium, so the real states at the Fermi level may be quite different.", "r²SCAN can give a metal moments that are too large, or that the real one lacks, and can choose the wrong order."], "caution": "The crystal's structure or ground state is in some doubt; see the notes after the results.", "values": {"mean_charges_e": {"Ba": 1.44, "Ni": 0.22, "Np": 1.77, "S": -1.3}, "charges_of_unlike_sites_e": {"S1": -1.36, "S2": -1.23, "S3": -1.3}, "mean_basin_volumes_Å3": {"Ba": 26.0, "Ni": 13.7, "Np": 20.7, "S": 26.3}}, "structure": {"cell": {"a": 4.015, "b": 13.592, "c": 13.648}, "sites": [["Ba", "4c", 0, 0.1011, 0.25], ["Ni", "4c", 0, 0.8366, 0.25], ["Np", "8f", 0, 0.3637, 0.0622], ["S", "4a", 0, 0, 0], ["S", "4c", 0, 0.4269, 0.25], ["S", "8f", 0, 0.268, 0.6203]], "relaxed_in": "r²SCAN", "starting_structure": "a calculated one from the Alexandria database"}, "ground_state": {"method": "r²SCAN", "program": "our DFT code", "energy_above_hull_meV_per_atom": 34, "magnetic_order": "ferromagnetic", "kind_of_order_is_decided_in_this_method": false}, "notes_on_the_results": {"notes": ["The remaining notes are on the crystal's structure and ground state.", "The magnetic order is undecided, since the lowest states are too close to rank with confidence.", "Spin–orbit coupling takes the ground state's density of states at the Fermi level from 0.12 to 0.14 per eV per atom."]}, "run_times": {"this_property": ["Our DFT code, r²SCAN single point with Bader charges (16 atoms, 240 k-points, spin-polarised): 2.7 min on 16 vCPUs (Intel Xeon)."]}}